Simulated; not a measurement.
{"formula": "Cs2TlScS4", "space_group": "Fddd", "property": "orbital make-up of the electronic states", "method": {"name": "r²SCAN+rVV10, with Löwdin's projections of the states", "program": "our DFT code", "known_error": "In our tests on 61 crystals, our DFT code and VASP agreed within 0.05 eV on a centre and 1 point on a share nine times in ten, but another choice of orbitals often changes a share by 10 to 60% of itself, and typically moves a centre by 0.1 eV, or by 0.3 for an early metal's d and 0.7 for a metal's p."}, "notes": ["Our DFT code projects the states on free atoms' orbitals, made orthogonal by Löwdin's method, and our own script averages over energy, so counts and shares are approximate.", "A shell's centre is the mean energy of the middle 80% of its filled states, over all its element's atoms, and its marks are the means around their 10% and 90% points. Its count includes its share of the bonds, so a formally empty shell has one too.", "Energies are from the valence-band top, and states are counted down to −17 eV. A shell may have gaps between its marks, so its centre is a mean and needn't be a level. Weight in a distant band can pull a mark far out, and the centre too.", "The shares of the highest filled and the lowest empty state are means over any states that are degenerate with them. Those within 0.3 eV can differ, since a flatter band nearby can outweigh that state.", "The rest of the states lies in shells that aren't named, such as most elements' outer s, or in no orbital, as between the atoms. At the lowest empty state it is so large that the named shells are a poor description. Most metals' empty p shells aren't projected on, so their neighbours' counts and shares take in part of that weight.", "The empty d shell of Cs isn't projected on, so the other atoms' shares take in part of that weight.", "The d shell of Sc is wide enough to take in part of the neighbours' states, so its weight in the filled states can be too high.", "These states are calculated without spin–orbit coupling, which would split Cs 5p and Tl 6p.", "The remaining notes are on the crystal's structure and ground state.", "The gap in r²SCAN+rVV10 is typically 20 to 30% too narrow, by our tests."], "values": {"filled_shells": {"Cs 5p": {"electrons_per_atom": 6.0, "centre_eV": -7.4, "lower_mark_eV": -7.6, "upper_mark_eV": -7.3}, "Tl 6s": {"electrons_per_atom": 1.1, "centre_eV": -6.29, "lower_mark_eV": -11.9, "upper_mark_eV": -5.1}, "Tl 6p": {"electrons_per_atom": 1.6, "centre_eV": null, "lower_mark_eV": null, "upper_mark_eV": -1.4}, "Sc 3d": {"electrons_per_atom": 1.7, "centre_eV": null, "lower_mark_eV": null, "upper_mark_eV": -0.6}, "S 3p": {"electrons_per_atom": 4.8, "centre_eV": -1.08, "lower_mark_eV": -2.8, "upper_mark_eV": -0.2}}, "shares_within_0.3_eV_of_the_valence_band_top_percent": {"S 3p": 95, "Sc 3d": 2, "the rest": 3}, "shares_within_0.3_eV_of_the_conduction_band_bottom_percent": {"S 3p": 37, "Tl 6s": 28, "Sc 3d": 5, "the rest": 30}, "shares_of_the_highest_filled_state_percent": {"S 3p": 97, "Sc 3d": 1, "the rest": 2}, "shares_of_the_lowest_empty_state_percent": {"S 3p": 31, "Tl 6s": 24, "Sc 3d": 5, "the rest": 40}}, "structure": {"origin_choice": 2, "cell": {"a": 6.201, "b": 14.109, "c": 24.675}, "sites": [["Cs", "16g", 0.125, 0.125, 0.4462], ["Tl", "8a", 0.125, 0.125, 0.125], ["Sc", "8b", 0.125, 0.125, 0.625], ["S", "32h", 0.1117, 0.2745, 0.9289]], "relaxed_in": "r²SCAN+rVV10", "starting_structure": "a calculated one from the Alexandria database"}, "ground_state": {"method": "r²SCAN+rVV10", "program": "our DFT code", "energy_above_hull_meV_per_atom": 106, "magnetic_order": "none"}, "notes_on_the_results": {"notes": ["Part of Tl 6p lies far down, among the s bands, which pull its lower mark down to −11.8 eV, and can pull its centre too, which comes out at −4.58 eV, so neither is given as a value.", "Part of Sc 3d lies far down, among the s bands, which pull its lower mark down to −8.6 eV, and can pull its centre too, which comes out at −1.58 eV, so neither is given as a value.", "The highest energy at which Cs 5p holds most of the states is −7.24 eV, and the next band begins 1.90 eV above that."]}, "run_times": {"this_property": ["Our DFT code, r²SCAN+rVV10 single point with density of states (16 atoms, 5×5×5 k-mesh, 10×10×10 k-mesh for the density of states): 3.9 min on 16 vCPUs (Intel Xeon)."]}}